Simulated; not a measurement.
{"series": "On amorphous AlF₃, a compound of Si hands one Cl to one Al atom, and leaves with one of the surface's halogen atoms", "what_changes": "the ligands that stay", "about": "These values are gathered from the members' own records, and the series may have further members that aren't given here. A pair of members is compared in the methods that have both. The methods disagree on it if two put it in opposite orders, each by more than any stated margin, and it's otherwise too close to tell if one is within that margin. Signs are counted likewise. A percentage is null where the mean size is within the margin. Agreement between methods doesn't show that they're right.", "quantities": [{"quantity": "the barrier from the lowest earlier minimum on the surface to the saddle, in eV", "methods_and_checks": ["A model of a step in thermal atomic layer etching. Materials and reagents are varied systematically, so this pair needn't be a known or workable etch. A star marks what is bound to the surface. Each gas is the one written molecule, though some would condense or form dimers, as those of Al and Ga do strongly. Plane-wave PAW DFT on slabs in the DFT code, with no zero-point terms. A learned potential proposed the structures, r²SCAN+rVV10 converged them, and any other method is a single point on those. This sort missed our check against the temperatures at which chlorosilanes begin to exchange Cl for F on fluoride powders, which tests only an order. Over 14 cases, the path's highest point over the free reagent in r²SCAN+rVV10 put 16 of 22 like pairs (73%) in the measured order, where the mark was 75% and chance gives 50%. No other reagent or sort of surface was tested. Si(CH₃)₄, which doesn't react, lay above SiCl₄ on 5 of the 5 fluorides that have both values, where the mark was 5 of 6. No single step's measured barrier was found. RPBE has no dispersion term, so can put a state that dispersion binds, as it does a large adsorbed molecule, far too high. The methods' agreement is therefore also counted without it. A search with twice the effort and another seed led DFT to a highest saddle or a product over 0.1 eV lower in 8 of 28 repeated cases (by up to 1.19 eV), and to another sort of outcome in 3. On bare oxides alone, it found a lower one in 4 of 7. "], "members": [{"member": "SiCl₂(CH₃)₂", "note": "F* + SiCl₂(CH₃)₂ → Cl* + SiFCl(CH₃)₂. Si goes to a terminal F of the same Al atom. No path was converged up to one of its minima, so a higher saddle may lie there. Its own record lists a doubt. It counts from the gas bound at another site.", "r²SCAN+rVV10": 1.36, "HSE06-D3(BJ)": 1.43, "rev-vdW-DF2": 1.28, "RPBE": 1.22, "ωB97M-V": 1.34}, {"member": "SiCl₄", "note": "F* + SiCl₄ → Cl* + SiFCl₃. Si goes to a terminal F of the same Al atom. No path was converged up to one of its minima, so a higher saddle may lie there. Its own record lists a doubt. It counts from the gas bound at another site.", "r²SCAN+rVV10": 1.1, "HSE06-D3(BJ)": 1.15, "rev-vdW-DF2": 1.04, "RPBE": 0.96, "ωB97M-V": 1.1}, {"member": "SiHCl(CH₃)₂", "note": "F* + SiHCl(CH₃)₂ → Cl* + SiHF(CH₃)₂. Si goes to a terminal F of the same Al atom. No path was converged up to one of its minima, so a higher saddle may lie there. Its own record lists a doubt. It counts from the gas bound at another site.", "r²SCAN+rVV10": 1.35, "HSE06-D3(BJ)": 1.42, "rev-vdW-DF2": 1.28, "RPBE": 1.14, "ωB97M-V": 1.35}], "agreement": {"margin": 0.03, "all methods but RPBE": {"on_each_member's_sign": {"agree": 3, "disagree": 0}, "on_each_pair's_order": {"agree": 2, "disagree": 0, "too_close_to_tell": 1}}, "all methods": {"on_each_member's_sign": {"agree": 3, "disagree": 0}, "on_each_pair's_order": {"agree": 2, "disagree": 0, "too_close_to_tell": 1}}, "HSE06-D3(BJ) against r²SCAN+rVV10": {"on_each_member's_sign": {"agree": 3, "disagree": 0}, "on_each_pair's_order": {"agree": 2, "disagree": 0, "too_close_to_tell": 1}, "mean_difference": 0.0633, "mean_absolute_difference_as_percent_of_the_mean_size": 5.0, "mean_absolute_difference_in_changes_between_members_as_percent_of_their_mean_size": 7.7}, "rev-vdW-DF2 against r²SCAN+rVV10": {"on_each_member's_sign": {"agree": 3, "disagree": 0}, "on_each_pair's_order": {"agree": 2, "disagree": 0, "too_close_to_tell": 1}, "mean_difference": -0.07, "mean_absolute_difference_as_percent_of_the_mean_size": 5.5, "mean_absolute_difference_in_changes_between_members_as_percent_of_their_mean_size": 7.7}, "ωB97M-V against r²SCAN+rVV10": {"on_each_member's_sign": {"agree": 3, "disagree": 0}, "on_each_pair's_order": {"agree": 2, "disagree": 0, "too_close_to_tell": 1}, "mean_difference": -0.00667, "mean_absolute_difference_as_percent_of_the_mean_size": 0.5, "mean_absolute_difference_in_changes_between_members_as_percent_of_their_mean_size": 7.7}, "RPBE against r²SCAN+rVV10": {"on_each_member's_sign": {"agree": 3, "disagree": 0}, "on_each_pair's_order": {"agree": 2, "disagree": 0, "too_close_to_tell": 1}, "mean_difference": -0.163, "mean_absolute_difference_as_percent_of_the_mean_size": 12.9, "mean_absolute_difference_in_changes_between_members_as_percent_of_their_mean_size": 26.9}}}, {"quantity": "the largest rise on the whole way from the reactants to the products, any desorption included, in eV", "methods_and_checks": ["A model of a step in thermal atomic layer etching. Materials and reagents are varied systematically, so this pair needn't be a known or workable etch. A star marks what is bound to the surface. Each gas is the one written molecule, though some would condense or form dimers, as those of Al and Ga do strongly. Plane-wave PAW DFT on slabs in the DFT code, with no zero-point terms. A learned potential proposed the structures, r²SCAN+rVV10 converged them, and any other method is a single point on those. This sort missed our check against the temperatures at which chlorosilanes begin to exchange Cl for F on fluoride powders, which tests only an order. Over 14 cases, the path's highest point over the free reagent in r²SCAN+rVV10 put 16 of 22 like pairs (73%) in the measured order, where the mark was 75% and chance gives 50%. No other reagent or sort of surface was tested. Si(CH₃)₄, which doesn't react, lay above SiCl₄ on 5 of the 5 fluorides that have both values, where the mark was 5 of 6. No single step's measured barrier was found. RPBE has no dispersion term, so can put a state that dispersion binds, as it does a large adsorbed molecule, far too high. The methods' agreement is therefore also counted without it. A search with twice the effort and another seed led DFT to a highest saddle or a product over 0.1 eV lower in 8 of 28 repeated cases (by up to 1.19 eV), and to another sort of outcome in 3. On bare oxides alone, it found a lower one in 4 of 7. "], "members": [{"member": "SiCl₂(CH₃)₂", "note": "F* + SiCl₂(CH₃)₂ → Cl* + SiFCl(CH₃)₂. Si goes to a terminal F of the same Al atom. No path was converged up to one of its minima, so a higher saddle may lie there. Its own record lists a doubt. It counts from the gas bound at another site.", "r²SCAN+rVV10": 1.36, "HSE06-D3(BJ)": 1.43, "rev-vdW-DF2": 1.28, "RPBE": 1.22, "ωB97M-V": 1.34}, {"member": "SiCl₄", "note": "F* + SiCl₄ → Cl* + SiFCl₃. Si goes to a terminal F of the same Al atom. No path was converged up to one of its minima, so a higher saddle may lie there. Its own record lists a doubt. It counts from the gas bound at another site.", "r²SCAN+rVV10": 1.1, "HSE06-D3(BJ)": 1.15, "rev-vdW-DF2": 1.04, "RPBE": 1.14, "ωB97M-V": 1.1}, {"member": "SiHCl(CH₃)₂", "note": "F* + SiHCl(CH₃)₂ → Cl* + SiHF(CH₃)₂. Si goes to a terminal F of the same Al atom. No path was converged up to one of its minima, so a higher saddle may lie there. In r²SCAN+rVV10 it is the leaving molecule's desorption (with any later settling of the surface), after the exchange, from the most strongly bound state that a separate search found, into which no path was calculated. Along the path alone it's 1.35 eV. Its own record lists a doubt.", "r²SCAN+rVV10": 1.51, "HSE06-D3(BJ)": 1.46, "rev-vdW-DF2": 1.31, "RPBE": 1.14, "ωB97M-V": 1.48}], "agreement": {"margin": 0.03, "all methods but RPBE": {"on_each_member's_sign": {"agree": 3, "disagree": 0}, "on_each_pair's_order": {"agree": 2, "disagree": 0, "too_close_to_tell": 1}}, "all methods": {"on_each_member's_sign": {"agree": 3, "disagree": 0}, "on_each_pair's_order": {"agree": 1, "disagree": 1, "too_close_to_tell": 1}}, "HSE06-D3(BJ) against r²SCAN+rVV10": {"on_each_member's_sign": {"agree": 3, "disagree": 0}, "on_each_pair's_order": {"agree": 2, "disagree": 0, "too_close_to_tell": 1}, "mean_difference": 0.0233, "mean_absolute_difference_as_percent_of_the_mean_size": 4.3, "mean_absolute_difference_in_changes_between_members_as_percent_of_their_mean_size": 29.3}, "rev-vdW-DF2 against r²SCAN+rVV10": {"on_each_member's_sign": {"agree": 3, "disagree": 0}, "on_each_pair's_order": {"agree": 2, "disagree": 0, "too_close_to_tell": 1}, "mean_difference": -0.113, "mean_absolute_difference_as_percent_of_the_mean_size": 8.6, "mean_absolute_difference_in_changes_between_members_as_percent_of_their_mean_size": 34.1}, "ωB97M-V against r²SCAN+rVV10": {"on_each_member's_sign": {"agree": 3, "disagree": 0}, "on_each_pair's_order": {"agree": 3, "disagree": 0}, "mean_difference": -0.0167, "mean_absolute_difference_as_percent_of_the_mean_size": 1.3, "mean_absolute_difference_in_changes_between_members_as_percent_of_their_mean_size": 7.3}, "RPBE against r²SCAN+rVV10": {"on_each_member's_sign": {"agree": 3, "disagree": 0}, "on_each_pair's_order": {"agree": 1, "disagree": 1, "too_close_to_tell": 1}, "mean_difference": -0.157, "mean_absolute_difference_as_percent_of_the_mean_size": 13.9, "mean_absolute_difference_in_changes_between_members_as_percent_of_their_mean_size": 100.0}}}, {"quantity": "the saddle's energy from the gas, in eV", "methods_and_checks": ["A model of a step in thermal atomic layer etching. Materials and reagents are varied systematically, so this pair needn't be a known or workable etch. A star marks what is bound to the surface. Each gas is the one written molecule, though some would condense or form dimers, as those of Al and Ga do strongly. Plane-wave PAW DFT on slabs in the DFT code, with no zero-point terms. A learned potential proposed the structures, r²SCAN+rVV10 converged them, and any other method is a single point on those. This sort missed our check against the temperatures at which chlorosilanes begin to exchange Cl for F on fluoride powders, which tests only an order. Over 14 cases, the path's highest point over the free reagent in r²SCAN+rVV10 put 16 of 22 like pairs (73%) in the measured order, where the mark was 75% and chance gives 50%. No other reagent or sort of surface was tested. Si(CH₃)₄, which doesn't react, lay above SiCl₄ on 5 of the 5 fluorides that have both values, where the mark was 5 of 6. No single step's measured barrier was found. RPBE has no dispersion term, so can put a state that dispersion binds, as it does a large adsorbed molecule, far too high. The methods' agreement is therefore also counted without it. A search with twice the effort and another seed led DFT to a highest saddle or a product over 0.1 eV lower in 8 of 28 repeated cases (by up to 1.19 eV), and to another sort of outcome in 3. On bare oxides alone, it found a lower one in 4 of 7. "], "members": [{"member": "SiCl₂(CH₃)₂", "note": "F* + SiCl₂(CH₃)₂ → Cl* + SiFCl(CH₃)₂. Si goes to a terminal F of the same Al atom. No path was converged up to one of its minima, so a higher saddle may lie there. Its own record lists a doubt.", "r²SCAN+rVV10": 0.24, "HSE06-D3(BJ)": 0.31, "rev-vdW-DF2": 0.31, "RPBE": 1.02, "ωB97M-V": 0.24}, {"member": "SiCl₄", "note": "F* + SiCl₄ → Cl* + SiFCl₃. Si goes to a terminal F of the same Al atom. No path was converged up to one of its minima, so a higher saddle may lie there. Its own record lists a doubt.", "r²SCAN+rVV10": 0.36, "HSE06-D3(BJ)": 0.41, "rev-vdW-DF2": 0.46, "RPBE": 1.14, "ωB97M-V": 0.38}, {"member": "SiHCl(CH₃)₂", "note": "F* + SiHCl(CH₃)₂ → Cl* + SiHF(CH₃)₂. Si goes to a terminal F of the same Al atom. No path was converged up to one of its minima, so a higher saddle may lie there. Its own record lists a doubt.", "r²SCAN+rVV10": 0.19, "HSE06-D3(BJ)": 0.27, "rev-vdW-DF2": 0.27, "RPBE": 0.94, "ωB97M-V": 0.2}], "agreement": {"margin": 0.03, "all methods but RPBE": {"on_each_member's_sign": {"agree": 3, "disagree": 0}, "on_each_pair's_order": {"agree": 3, "disagree": 0}}, "all methods": {"on_each_member's_sign": {"agree": 3, "disagree": 0}, "on_each_pair's_order": {"agree": 3, "disagree": 0}}, "HSE06-D3(BJ) against r²SCAN+rVV10": {"on_each_member's_sign": {"agree": 3, "disagree": 0}, "on_each_pair's_order": {"agree": 3, "disagree": 0}, "mean_difference": 0.0667, "mean_absolute_difference_as_percent_of_the_mean_size": 25.3, "mean_absolute_difference_in_changes_between_members_as_percent_of_their_mean_size": 17.6}, "rev-vdW-DF2 against r²SCAN+rVV10": {"on_each_member's_sign": {"agree": 3, "disagree": 0}, "on_each_pair's_order": {"agree": 3, "disagree": 0}, "mean_difference": 0.0833, "mean_absolute_difference_as_percent_of_the_mean_size": 31.6, "mean_absolute_difference_in_changes_between_members_as_percent_of_their_mean_size": 17.6}, "ωB97M-V against r²SCAN+rVV10": {"on_each_member's_sign": {"agree": 3, "disagree": 0}, "on_each_pair's_order": {"agree": 3, "disagree": 0}, "mean_difference": 0.01, "mean_absolute_difference_as_percent_of_the_mean_size": 3.8, "mean_absolute_difference_in_changes_between_members_as_percent_of_their_mean_size": 11.8}, "RPBE against r²SCAN+rVV10": {"on_each_member's_sign": {"agree": 3, "disagree": 0}, "on_each_pair's_order": {"agree": 3, "disagree": 0}, "mean_difference": 0.77, "mean_absolute_difference_as_percent_of_the_mean_size": 292.4, "mean_absolute_difference_in_changes_between_members_as_percent_of_their_mean_size": 17.6}}}, {"quantity": "the adsorption energy, in eV", "methods_and_checks": ["A model of a step in thermal atomic layer etching. Materials and reagents are varied systematically, so this pair needn't be a known or workable etch. A star marks what is bound to the surface. Each gas is the one written molecule, though some would condense or form dimers, as those of Al and Ga do strongly. Plane-wave PAW DFT on slabs in the DFT code, with no zero-point terms. A learned potential proposed the structures, r²SCAN+rVV10 converged them, and any other method is a single point on those. This sort missed our check against the temperatures at which chlorosilanes begin to exchange Cl for F on fluoride powders, which tests only an order. Over 14 cases, the path's highest point over the free reagent in r²SCAN+rVV10 put 16 of 22 like pairs (73%) in the measured order, where the mark was 75% and chance gives 50%. No other reagent or sort of surface was tested. Si(CH₃)₄, which doesn't react, lay above SiCl₄ on 5 of the 5 fluorides that have both values, where the mark was 5 of 6. No single step's measured barrier was found. RPBE has no dispersion term, so can put a state that dispersion binds, as it does a large adsorbed molecule, far too high. The methods' agreement is therefore also counted without it. A search with twice the effort and another seed led DFT to a highest saddle or a product over 0.1 eV lower in 8 of 28 repeated cases (by up to 1.19 eV), and to another sort of outcome in 3. On bare oxides alone, it found a lower one in 4 of 7. "], "members": [{"member": "SiCl₂(CH₃)₂", "note": "F* + SiCl₂(CH₃)₂ → Cl* + SiFCl(CH₃)₂. Its own record lists a doubt.", "r²SCAN+rVV10": -1.12, "HSE06-D3(BJ)": -1.11, "rev-vdW-DF2": -0.97, "RPBE": -0.2, "ωB97M-V": -1.1}, {"member": "SiCl₄", "note": "F* + SiCl₄ → Cl* + SiFCl₃. Its own record lists a doubt.", "r²SCAN+rVV10": -0.74, "HSE06-D3(BJ)": -0.74, "rev-vdW-DF2": -0.58, "RPBE": 0.19, "ωB97M-V": -0.71}, {"member": "SiHCl(CH₃)₂", "note": "F* + SiHCl(CH₃)₂ → Cl* + SiHF(CH₃)₂. Its own record lists a doubt.", "r²SCAN+rVV10": -1.16, "HSE06-D3(BJ)": -1.15, "rev-vdW-DF2": -1.01, "RPBE": -0.21, "ωB97M-V": -1.15}], "agreement": {"margin": 0.03, "all methods but RPBE": {"on_each_member's_sign": {"agree": 3, "disagree": 0}, "on_each_pair's_order": {"agree": 3, "disagree": 0}}, "all methods": {"on_each_member's_sign": {"agree": 2, "disagree": 1}, "on_each_pair's_order": {"agree": 2, "disagree": 0, "too_close_to_tell": 1}}, "HSE06-D3(BJ) against r²SCAN+rVV10": {"on_each_member's_sign": {"agree": 3, "disagree": 0}, "on_each_pair's_order": {"agree": 3, "disagree": 0}, "mean_difference": 0.00667, "mean_absolute_difference_as_percent_of_the_mean_size": 0.7, "mean_absolute_difference_in_changes_between_members_as_percent_of_their_mean_size": 2.4}, "rev-vdW-DF2 against r²SCAN+rVV10": {"on_each_member's_sign": {"agree": 3, "disagree": 0}, "on_each_pair's_order": {"agree": 3, "disagree": 0}, "mean_difference": 0.153, "mean_absolute_difference_as_percent_of_the_mean_size": 15.2, "mean_absolute_difference_in_changes_between_members_as_percent_of_their_mean_size": 2.4}, "ωB97M-V against r²SCAN+rVV10": {"on_each_member's_sign": {"agree": 3, "disagree": 0}, "on_each_pair's_order": {"agree": 3, "disagree": 0}, "mean_difference": 0.02, "mean_absolute_difference_as_percent_of_the_mean_size": 2.0, "mean_absolute_difference_in_changes_between_members_as_percent_of_their_mean_size": 4.8}, "RPBE against r²SCAN+rVV10": {"on_each_member's_sign": {"agree": 2, "disagree": 1}, "on_each_pair's_order": {"agree": 2, "disagree": 0, "too_close_to_tell": 1}, "mean_difference": 0.933, "mean_absolute_difference_as_percent_of_the_mean_size": 92.7, "mean_absolute_difference_in_changes_between_members_as_percent_of_their_mean_size": 7.1}}}, {"quantity": "the reaction energy, in eV", "methods_and_checks": ["A model of a step in thermal atomic layer etching. Materials and reagents are varied systematically, so this pair needn't be a known or workable etch. A star marks what is bound to the surface. Each gas is the one written molecule, though some would condense or form dimers, as those of Al and Ga do strongly. Plane-wave PAW DFT on slabs in the DFT code, with no zero-point terms. A learned potential proposed the structures, r²SCAN+rVV10 converged them, and any other method is a single point on those. This sort missed our check against the temperatures at which chlorosilanes begin to exchange Cl for F on fluoride powders, which tests only an order. Over 14 cases, the path's highest point over the free reagent in r²SCAN+rVV10 put 16 of 22 like pairs (73%) in the measured order, where the mark was 75% and chance gives 50%. No other reagent or sort of surface was tested. Si(CH₃)₄, which doesn't react, lay above SiCl₄ on 5 of the 5 fluorides that have both values, where the mark was 5 of 6. No single step's measured barrier was found. RPBE has no dispersion term, so can put a state that dispersion binds, as it does a large adsorbed molecule, far too high. The methods' agreement is therefore also counted without it. A search with twice the effort and another seed led DFT to a highest saddle or a product over 0.1 eV lower in 8 of 28 repeated cases (by up to 1.19 eV), and to another sort of outcome in 3. On bare oxides alone, it found a lower one in 4 of 7. "], "members": [{"member": "SiCl₂(CH₃)₂", "note": "F* + SiCl₂(CH₃)₂ → Cl* + SiFCl(CH₃)₂. Its own record lists a doubt.", "r²SCAN+rVV10": -0.15, "HSE06-D3(BJ)": -0.14, "rev-vdW-DF2": -0.1, "RPBE": -0.08, "ωB97M-V": -0.16}, {"member": "SiCl₄", "note": "F* + SiCl₄ → Cl* + SiFCl₃. Its own record lists a doubt.", "r²SCAN+rVV10": -0.22, "HSE06-D3(BJ)": -0.2, "rev-vdW-DF2": -0.16, "RPBE": -0.14, "ωB97M-V": -0.23}, {"member": "SiHCl(CH₃)₂", "note": "F* + SiHCl(CH₃)₂ → Cl* + SiHF(CH₃)₂. Its own record lists a doubt.", "r²SCAN+rVV10": -0.07, "HSE06-D3(BJ)": -0.07, "rev-vdW-DF2": -0.04, "RPBE": -0.01, "ωB97M-V": -0.08}], "agreement": {"margin": 0.03, "all methods but RPBE": {"on_each_member's_sign": {"agree": 3, "disagree": 0}, "on_each_pair's_order": {"agree": 3, "disagree": 0}}, "all methods": {"on_each_member's_sign": {"agree": 2, "disagree": 0, "too_close_to_tell": 1}, "on_each_pair's_order": {"agree": 3, "disagree": 0}}, "HSE06-D3(BJ) against r²SCAN+rVV10": {"on_each_member's_sign": {"agree": 3, "disagree": 0}, "on_each_pair's_order": {"agree": 3, "disagree": 0}, "mean_difference": 0.01, "mean_absolute_difference_as_percent_of_the_mean_size": 6.8, "mean_absolute_difference_in_changes_between_members_as_percent_of_their_mean_size": 13.3}, "rev-vdW-DF2 against r²SCAN+rVV10": {"on_each_member's_sign": {"agree": 3, "disagree": 0}, "on_each_pair's_order": {"agree": 3, "disagree": 0}, "mean_difference": 0.0467, "mean_absolute_difference_as_percent_of_the_mean_size": 31.8, "mean_absolute_difference_in_changes_between_members_as_percent_of_their_mean_size": 20.0}, "ωB97M-V against r²SCAN+rVV10": {"on_each_member's_sign": {"agree": 3, "disagree": 0}, "on_each_pair's_order": {"agree": 3, "disagree": 0}, "mean_difference": -0.01, "mean_absolute_difference_as_percent_of_the_mean_size": 6.8, "mean_absolute_difference_in_changes_between_members_as_percent_of_their_mean_size": 0.0}, "RPBE against r²SCAN+rVV10": {"on_each_member's_sign": {"agree": 2, "disagree": 0, "too_close_to_tell": 1}, "on_each_pair's_order": {"agree": 3, "disagree": 0}, "mean_difference": 0.07, "mean_absolute_difference_as_percent_of_the_mean_size": 47.7, "mean_absolute_difference_in_changes_between_members_as_percent_of_their_mean_size": 13.3}}}]}